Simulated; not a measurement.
{"property": "core-level binding energies and their shifts (XPS)", "surface": "Si(110), with one H on each top Si atom", "species": "RuO4 (ruthenium tetroxide), after a reaction on the surface. It is split into HO3Ru (with H from the slab, bonded to the surface's Si) and O (bonded to the surface's Si). Within the adsorbate 1 Ru–O bond opened. Within the slab 2 Si–Si and 1 Si–H bonds opened.", "structure_from": "r²SCAN+rVV10 in our DFT code relaxed it, after a search with a learned potential. That search was for the whole adsorbate and met this product on the way, so other products may lie lower, and the barrier to it wasn't calculated. In that functional it lies at -5.85 eV from the clean slab and the free adsorbate.", "series": ["Core levels of the products of the adsorption of RuO4 on H-ended Si, changing the face"], "slab": "The slab was cut from the bulk crystal, with 5 atomic layers and an H-capped back. The lowest layer and its H are held. Here its cell has 60 Si, 24 H, Ru and 4 O in all, on 1.25 nm², which makes 0.80 of the added species per nm².", "definition": "A binding energy is the energy that takes one electron out of that atom's core shell, with the other electrons relaxed and the nuclei held, as in the main line of an X-ray photoelectron spectrum (XPS). It counts from the clean face's vacuum level, with the substrate's own lines held where they are on the clean face, as spectra are aligned in practice. A measured spectrum counts from the sample's Fermi level, and so lies several eV lower, so it's the distances between the lines here, the substrate's included, that compare with one. A shift is this line less the other, so that a positive one is a higher binding energy. Its initial-state part is the change in the depth of the shell's Kohn–Sham level without a hole, and its final-state part is the rest, which is negative where the hole is better screened. Satellites, multiplets and vibrations are left out.", "method": "Plane-wave PAW DFT in VASP 6.6.1, in r²SCAN, HSE06 and PBEsol, all on that one structure, with a cutoff of 450 eV, real-space projectors, Gaussian smearing of 0.05 eV, a shifted 2×2 mesh, and the Coulomb kernel cut off across the vacuum. The PAW files are Si_GW, H, Ru and O. Each energy is the difference of two self-consistent total energies, with and without the hole (ΔSCF). The hole is spherical and has no spin, and the rest of the core is frozen. The runs have no spin. The electron leaves the slab. Our own classical correction turns the thin slab, with a hole in every cell, into a thick solid with one hole. It treats the hole as a charge in a layered dielectric (after Komsa and Pasquarello, Phys. Rev. Lett. 110, 095505, 2013), whose permittivity is the slab's own answer to a field in r²SCAN. With a hole the bands' fillings are held, with few or no empty bands, so VASP's warnings of too few bands and of their order are expected. The energy is minimised until a step gains under 3 meV, or for at most 16 steps (twice, if those still gain over 30), in PBEsol from the ground state's orbitals, and then in each other functional from the last one's. That aims at the state which grows out of the ground state, though where the hole pulls an empty level down, electrons can drift into it. HSE06 took one point of that mesh, plus r²SCAN's change from there to the whole mesh. Charges are Bader's, from critic2, and count the hole's own. They're only a rough guide to a shift, since a hole makes its atom's basin swell, and the border between two atoms of one element moves easily. So a species' gain of Bader electrons overstates what the hole draws from the slab, most of all where its atom is bonded to the surface. A bond here is a distance within about 0.4 Å of the sum of two covalent radii.", "scale": "The calculation gives only differences, so each functional is made to match one measured line of each element, which no shift depends on: Ru 3d5/2 at 280 eV from the Fermi level in ruthenium (as given by the X-Ray Data Booklet), with HSE06 made to match r²SCAN on RuCp2 gas instead; O 1s at 539.9 eV in H2O gas (as given by Ozaki et al., 2016); Si 2p3/2 at 107.1 eV in SiH4 gas (our estimate from the 107.3 eV that Ozaki et al., 2016 give for Si 2p, which we take for the doublet's centre). ", "known_errors": "Our lab check was on bare and ended faces of Si, Ge, diamond and SiC, small organic molecules on Si and Ge, and bare III–V faces. r²SCAN missed 31 measured shifts between two lines of one element in one sample by 0.12 eV on average, or 25% of their mean size (HSE06 by 0.12 eV and PBEsol by 0.14 eV), and by 0.6 at most, and had the right sign in 24 of the 25 of 0.2 eV or more. It missed 6 distances between lines of unlike elements by 0.17 eV on average, or 0.06% (HSE06 by 0.16 eV and PBEsol by 0.24 eV), and by 0.3 at most. In a change of those from one species or surface to another it missed by 0.23 eV, or 25% of the changes' mean size. That met our own marks. It had no case like this one, with such a species on this sort of substrate, so these values' errors may be larger. A transition metal's own line in a compound is less sure: r²SCAN missed 6 measured shifts of Ti, Cr, Fe and Co between gases by 0.45 eV on average, or 18% (HSE06 by 0.30 eV). The scale of Ru is set in a metallic crystal, and carries over to other materials less well. On such scales r²SCAN's binding energies of gases were off from measurements by -0.1 to +0.1 eV for Sn, -1.2 to -0.3 eV for Ti, -1.1 to -0.3 eV for Cr, +0.3 to +0.4 eV for Fe and +0.2 to +0.9 eV for Co (at most 0.3%), and no other element was tested. A distance between such a line and another element's has that error too, and shifts between like compounds should be surer. On the molecules by which we chose the PAW files, r²SCAN's shifts differed on average from those of all-electron PySCF, whose whole core relaxes, by 0.34 eV for Ru (5%; 3 molecules; 0.07 eV in the final-state part alone), 0.03 eV for O (2%; 8 molecules; 0.05 eV in the final-state part alone) and 0.18 eV for Si (7%; 6 molecules; 0.11 eV in the final-state part alone). In tests on a few insulators and semiconductors, a line moved by 0.03 eV on average and 0.16 at most with the holes twice as far apart, at the same coverage (21 holes, in PBEsol); by 0.03 eV on average and 0.10 at most with a thicker slab (9 holes, in PBEsol); by 0.01 eV on average and 0.08 at most with a finer k-mesh (15 holes, in PBEsol); by 0.03 eV on average and 0.13 at most with a cutoff of 600 eV and exact projectors (9 holes, in r²SCAN). No shift of a surface species from a free molecule was checked against measurements, and such a one also has the error of the face's vacuum level. The lines are for this coverage, and include the field of the species in the other cells. In three PBEsol tests outside metals, a quarter of the coverage moved a line by 0.14 to 0.37 eV, or 14 to 27% of the species' change to the vacuum level. A line also depends on its structure: bonds 0.02 Å shorter moved one molecule's Hf 4f by 0.22 eV.", "substrate": {"about": "Its own lines are of a hole on one atom near the clean slab's middle, which is only 4 Å under its outermost atoms, moved by their initial-state shifts to the mean of that element's atoms there.", "binding_energy_eV": {"Si 2p3/2": {"r²SCAN": 103.88, "HSE06": 103.96, "PBEsol": 104.03}}, "electronic_permittivity_in_the_slab's_middle_in_r²SCAN": 11.5, "change_of_the_vacuum_level_from_the_clean_face's_in_r²SCAN_eV": 0.79}, "lines": [{"line": "Ru 3d5/2", "atom": "Ru1", "which_is": "Ru in HO4Ru, bonded to H and 4 O, and to 2 Si of the surface", "atoms_like_it_with_itself": 1, "bond_lengths_ang": {"H": [1.54], "O": [1.99, 2.05, 2.08, 2.46], "surface Si": [2.41, 2.43]}, "height_over_the_clean_face's_outermost_heavy_atom_ang": 0.1, "binding_energy_eV": {"r²SCAN": 285.4, "HSE06": 285.41, "PBEsol": 285.09}, "shifts": [{"from": "free RuO4's Ru bonded to 4 O", "eV": {"r²SCAN": -10.25, "HSE06": -10.8, "PBEsol": -9.75}, "initial-state_part_in_r²SCAN_eV": -6.69, "final-state_part_in_r²SCAN_eV": -3.56}], "in_r²SCAN": {"bader_charge_without_and_with_the_hole_e": [0.68, 0.35], "species'_gain_of_bader_electrons_with_the_hole": 0.9, "correction_for_the_hole's_images_already_included_eV": 2.13}}, {"line": "O 1s", "atom": "O2", "which_is": "O in HO4Ru, bonded to Ru, and to Si of the surface", "atoms_like_it_with_itself": 1, "bond_lengths_ang": {"Ru": [1.99], "surface Si": [1.63]}, "height_over_the_clean_face's_outermost_heavy_atom_ang": 1.6, "binding_energy_eV": {"r²SCAN": 533.69, "HSE06": 533.5, "PBEsol": 533.94}, "shifts": [{"from": "free RuO4's O bonded to Ru", "eV": {"r²SCAN": -5.62, "HSE06": -5.88, "PBEsol": -5.47}, "initial-state_part_in_r²SCAN_eV": -3.73, "final-state_part_in_r²SCAN_eV": -1.89}], "in_r²SCAN": {"bader_charge_without_and_with_the_hole_e": [-1.28, -0.8], "species'_gain_of_bader_electrons_with_the_hole": 0.63, "correction_for_the_hole's_images_already_included_eV": 2.32}}, {"line": "O 1s", "atom": "O3", "which_is": "O in HO4Ru, bonded to Ru, and to Si of the surface", "atoms_like_it_with_itself": 2, "bond_lengths_ang": {"Ru": [2.05], "surface Si": [1.61]}, "height_over_the_clean_face's_outermost_heavy_atom_ang": 1.4, "binding_energy_eV": {"r²SCAN": 534.0, "HSE06": 533.88, "PBEsol": 534.19}, "shifts": [{"from": "free RuO4's O bonded to Ru", "eV": {"r²SCAN": -5.31, "HSE06": -5.5, "PBEsol": -5.23}, "initial-state_part_in_r²SCAN_eV": -3.26, "final-state_part_in_r²SCAN_eV": -2.05}], "in_r²SCAN": {"bader_charge_without_and_with_the_hole_e": [-1.29, -0.81], "species'_gain_of_bader_electrons_with_the_hole": 0.53, "range_of_the_like_atoms'_initial-state_shifts_from_this_one_eV": [0.0, 0.28], "correction_for_the_hole's_images_already_included_eV": 2.26}}, {"line": "O 1s", "atom": "O4", "which_is": "O in HO4Ru, bonded to Ru, and to 2 Si of the surface", "atoms_like_it_with_itself": 1, "bond_lengths_ang": {"Ru": [2.46], "surface Si": [1.65, 1.68]}, "height_over_the_clean_face's_outermost_heavy_atom_ang": 0.3, "binding_energy_eV": {"r²SCAN": 535.88, "HSE06": 535.74, "PBEsol": 535.94}, "shifts": [{"from": "free RuO4's O bonded to Ru", "eV": {"r²SCAN": -3.44, "HSE06": -3.64, "PBEsol": -3.48}, "initial-state_part_in_r²SCAN_eV": -2.31, "final-state_part_in_r²SCAN_eV": -1.13}], "in_r²SCAN": {"bader_charge_without_and_with_the_hole_e": [-1.62, -0.97], "species'_gain_of_bader_electrons_with_the_hole": 0.38, "correction_for_the_hole's_images_already_included_eV": 2.24}}, {"line": "Si 2p3/2", "atom": "Si5", "which_is": "surface Si bonded to 3 Si, and to O and Ru of the species", "atoms_like_it_with_itself": 1, "bond_lengths_ang": {"Si": [2.32, 2.36, 2.55], "species O": [1.62], "species Ru": [2.41]}, "height_over_the_clean_face's_outermost_heavy_atom_ang": -2.0, "binding_energy_eV": {"r²SCAN": 104.57, "HSE06": 104.66, "PBEsol": 104.61}, "shifts": [{"from": "the substrate's own line", "eV": {"r²SCAN": 0.68, "HSE06": 0.7, "PBEsol": 0.58}, "initial-state_part_in_r²SCAN_eV": 0.4, "final-state_part_in_r²SCAN_eV": 0.28}], "in_r²SCAN": {"bader_charge_without_and_with_the_hole_e": [1.01, 0.03], "correction_for_the_hole's_images_already_included_eV": 2.14}}, {"line": "Si 2p3/2", "atom": "Si6", "which_is": "surface Si bonded to 4 Si, and to Ru of the species", "atoms_like_it_with_itself": 1, "bond_lengths_ang": {"Si": [2.32, 2.4, 2.53, 2.55], "species Ru": [2.43]}, "height_over_the_clean_face's_outermost_heavy_atom_ang": -1.9, "binding_energy_eV": {"r²SCAN": 104.12, "HSE06": 104.34, "PBEsol": 104.21}, "shifts": [{"from": "the substrate's own line", "eV": {"r²SCAN": 0.23, "HSE06": 0.38, "PBEsol": 0.18}, "initial-state_part_in_r²SCAN_eV": 0.41, "final-state_part_in_r²SCAN_eV": -0.18}], "in_r²SCAN": {"bader_charge_without_and_with_the_hole_e": [-0.2, -1.18], "correction_for_the_hole's_images_already_included_eV": 2.14}}, {"line": "Si 2p3/2", "atom": "Si7", "which_is": "surface Si bonded to H and 2 Si, and to O of the species", "atoms_like_it_with_itself": 1, "bond_lengths_ang": {"H": [1.49], "Si": [2.36, 2.36], "species O": [1.63]}, "height_over_the_clean_face's_outermost_heavy_atom_ang": 1.4, "binding_energy_eV": {"r²SCAN": 104.08, "HSE06": 104.06, "PBEsol": 104.19}, "shifts": [{"from": "the substrate's own line", "eV": {"r²SCAN": 0.2, "HSE06": 0.1, "PBEsol": 0.16}, "initial-state_part_in_r²SCAN_eV": -0.5, "final-state_part_in_r²SCAN_eV": 0.7}], "in_r²SCAN": {"bader_charge_without_and_with_the_hole_e": [1.89, 0.62], "correction_for_the_hole's_images_already_included_eV": 2.35}}, {"line": "Si 2p3/2", "atom": "Si8", "which_is": "surface Si bonded to H and 2 Si, and to O of the species", "atoms_like_it_with_itself": 2, "bond_lengths_ang": {"H": [1.5], "Si": [2.36, 2.38], "species O": [1.68]}, "height_over_the_clean_face's_outermost_heavy_atom_ang": 0.3, "binding_energy_eV": {"r²SCAN": 104.57, "HSE06": 104.58, "PBEsol": 104.62}, "shifts": [{"from": "the substrate's own line", "eV": {"r²SCAN": 0.69, "HSE06": 0.62, "PBEsol": 0.59}, "initial-state_part_in_r²SCAN_eV": 0.04, "final-state_part_in_r²SCAN_eV": 0.65}], "in_r²SCAN": {"bader_charge_without_and_with_the_hole_e": [1.33, 0.49], "range_of_the_like_atoms'_initial-state_shifts_from_this_one_eV": [0.0, 0.1], "correction_for_the_hole's_images_already_included_eV": 2.24}}, {"line": "Si 2p3/2", "atom": "Si9", "which_is": "surface Si bonded to 3 Si, and to O of the species", "atoms_like_it_with_itself": 1, "bond_lengths_ang": {"Si": [2.36, 2.4, 2.53], "species O": [1.61]}, "height_over_the_clean_face's_outermost_heavy_atom_ang": 0.2, "binding_energy_eV": {"r²SCAN": 104.63, "HSE06": 104.7, "PBEsol": 104.68}, "shifts": [{"from": "the substrate's own line", "eV": {"r²SCAN": 0.74, "HSE06": 0.74, "PBEsol": 0.65}, "initial-state_part_in_r²SCAN_eV": 0.37, "final-state_part_in_r²SCAN_eV": 0.37}], "in_r²SCAN": {"bader_charge_without_and_with_the_hole_e": [1.07, 0.1], "correction_for_the_hole's_images_already_included_eV": 2.2}}], "agreement_of_the_functionals": {"shifts_whose_sign_they_agree_on": 9, "shifts_whose_sign_they_disagree_on": 0, "their_mean_span": "0.28 eV, or 9% of the shifts' mean size"}, "clean_face's_top_atoms'_binding_energies_in_r²SCAN_eV": ["Si bonded to H and 3 Si, 0.0 Å deep: 104.13", "Si bonded to 4 Si, 1.9 Å deep: 103.92"], "structure": {"about": "In Å, with z along the outward normal. The atoms with lines are numbered, and the rest of the species and the slab's nearest atoms follow.", "cell_ang": [[11.531, 0.0, 0.0], [0.0, 10.872, 0.0], [0.0, 0.0, 22.0]], "atoms": ["Ru1 0.00 0.00 0.00", "O2 0.71 1.04 1.54", "O3 -0.89 -1.29 1.32", "O4 -1.60 1.86 0.18", "Si5 1.16 0.29 -2.10", "Si6 -1.08 -0.92 -1.98", "Si7 1.09 2.61 1.33", "Si8 -0.85 3.36 0.22", "Si9 -0.78 -2.34 0.09", "H 1.23 -0.92 0.09", "O 1.08 1.47 -0.99", "H 1.23 3.23 2.69", "H -1.75 4.25 1.03", "Si -3.15 1.37 -0.07", "H 3.07 -1.60 1.11", "Si 2.97 -1.17 -2.04", "Si -3.05 0.29 -2.13", "Si 0.90 1.62 -4.02", "Si 1.06 -3.80 -0.06", "Si 3.04 3.21 0.15", "Si -0.91 4.37 -1.93", "Si 3.00 -2.49 -0.08", "Si -0.92 -2.38 -3.86", "Si -2.81 -3.61 -0.17", "H -3.48 0.38 0.98", "H -2.71 -4.39 1.11", "H 3.74 4.27 0.95", "H 1.04 -4.74 1.11", "Si -4.82 3.00 -0.10", "Si 2.87 4.31 -1.94"]}, "run_times": ["the ground state of a slab in VASP, in PBEsol and then r²SCAN, with its answer to a field (89 atoms): 486 s on 16 vCPUs (AMD EPYC).", "the ground state of a slab in VASP, in PBEsol and then r²SCAN and then HSE06 (89 atoms): 702 s on 16 vCPUs (Intel Xeon).", "a core hole of a slab in VASP, in PBEsol and then r²SCAN, 9 runs (89 atoms): 214 to 422 s each on 16 vCPUs (AMD EPYC, Intel Xeon).", "a core hole of a slab in VASP, in PBEsol and then r²SCAN and then HSE06, 9 runs (89 atoms): 338 to 681 s each on 16 vCPUs (AMD EPYC, Intel Xeon)."]}